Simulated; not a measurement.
{"formula": "CuCd2GaTe4", "space_group": "I-42m", "property": "dielectric response", "method": {"name": "r²SCAN perturbation theory for the field, and r²SCAN+rVV10 finite displacements for the vibrations, at 0 K", "program": "dft", "known_error": "In our tests against measurements, in r²SCAN, electronic permittivities over 5, in transition metals' compounds, were typically 16% too high (12 crystals), and static ones under 20 in those compounds were 13% off (10, mostly measured at room temperature)."}, "notes": ["In our tests on crystals that have gaps under 1.5 eV and no Pb or Bi, the electronic permittivity was up to 40% off.", "Our six compounds of Cu had electronic permittivities 15 to 38% too high.", "The indices and the reflectance, at normal incidence, hold well below the gap and above the vibrations, and the polarisability is by Clausius and Mossotti's relation. A single permittivity is a mean over directions, and the single index and the reflectance follow from the mean electronic permittivity. The principal indices are listed lowest first, and the birefringence is their spread.", "Tensors have x along a and y in the plane of a and b, and a Born tensor is that of the atom at its site's listed position, with a row for each direction of the field.", "The listed frequencies are harmonic, at Γ and transverse, with each degenerate set given once. Stability away from Γ wasn't calculated.", "The static permittivity is for a cell that keeps its shape, so it leaves out any part from a piezoelectric strain.", "The values leave out spin–orbit coupling.", "The remaining notes are on the crystal's structure and ground state.", "r²SCAN+rVV10 puts Cu's and Ag's filled d levels too high, so such a compound's gap is typically 0.6 to 1.1 eV too narrow, and can close.", "With spin–orbit coupling a gap in r²SCAN+rVV10 is usually too narrow, so it needn't be nearer the real one than the gap without."], "caution": "Some of these results are doubtful; see the notes after them.", "values": {"static_permittivity": 12.1, "electronic_permittivity": 9.47, "ionic_permittivity": 2.58, "refractive_index": 3.08, "principal_refractive_indices": [3.056, 3.088, 3.088], "birefringence": 0.032, "reflectance_below_the_gap": 0.26, "electronic_polarisability_Å3_per_formula_unit": 43.1, "static_permittivity_tensor": [[12.1, 0, 0], [0, 12.1, 0], [0, 0, 11.9]], "electronic_permittivity_tensor": [[9.54, 0, 0], [0, 9.54, 0], [0, 0, 9.34]], "born_charges_e": [{"site": "Cu", "mean": 0.88, "tensor": [[0.92, 0, 0], [0, 0.92, 0], [0, 0, 0.79]]}, {"site": "Cd", "mean": 2.2, "tensor": [[2.06, -0.17, 0], [0.17, 2.06, 0], [0, 0, 2.48]]}, {"site": "Ga", "mean": 2.59, "tensor": [[2.69, 0, 0], [0, 2.69, 0], [0, 0, 2.38]]}, {"site": "Te", "mean": -1.96, "tensor": [[-1.93, -0.03, 0.44], [-0.03, -1.93, 0.44], [0.3, 0.3, -2.03]]}], "infrared_active_frequencies_cm-1": [43, 60, 68, 131, 142, 149, 157, 160, 190, 195], "permittivity_that_each_adds": [0.22, 0.03, 0.03, 0.13, 0.22, 0.73, 0.36, 0.01, 0.25, 0.61], "other_optical_frequencies_cm-1": [51, 127, 129, 141, 174], "highest_polar_longitudinal_frequency_cm-1": 206}, "structure": {"cell": {"a": 6.217, "c": 12.656}, "sites": [["Cu", "2a", 0, 0, 0], ["Cd", "4d", 0, 0.5, 0.25], ["Ga", "2b", 0, 0, 0.5], ["Te", "8i", 0.246, 0.246, 0.1125]], "relaxed_in": "r²SCAN+rVV10", "starting_structure": "a calculated one from the Materials Project"}, "ground_state": {"method": "r²SCAN+rVV10", "program": "dft", "energy_above_hull_meV_per_atom": 24, "magnetic_order": "none"}, "notes_on_the_results": {"notes": ["The least direct gap is only 0.80 eV in r²SCAN+rVV10, whose gaps are usually too narrow, so the electronic permittivity and the figures that grow with it may be too large. In our tests r²SCAN's ε∞ was 7% above measurement in GaAs, but 29% in Cu₂O, whose band edge has d states.", "Of the 2.58 that the ions add to the mean permittivity, 0.73 comes from the vibration at 149 cm⁻¹ (kinetic energy 57% Te and 42% Cd), 0.61 from that at 195 cm⁻¹ (71% Ga and 29% Te) and 0.36 from that at 157 cm⁻¹ (45% Te, 35% Cu and 20% Cd). The lowest vibration that adds 0.1 or more is at 43 cm⁻¹ (46% Te, 31% Cd and 16% Cu), and adds 0.22. The polar vibrations' mean frequency, weighted by what each adds and taken over inverse squares, is 108 cm⁻¹.", "The lowest optical vibration's kinetic energy is 46% Te, 31% Cd and 16% Cu, and the highest one's 71% Ga and 29% Te."]}, "run_times": {"this_property": ["r²SCAN+rVV10 finite-difference Γ-point phonons with their ground state (8 atoms, 147 k-points): 73 s on 16 vCPUs (AMD EPYC).", "r²SCAN DFPT permittivity and Born charges with their ground state (8 atoms, 147 k-points, further k-points of its own for the field's response): 67 s on 16 vCPUs (AMD EPYC).", "Together these used 37 vCPU-minutes."]}}